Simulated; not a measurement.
{"formula": "C18H12Cl2N2O4", "space_group": "P-1", "property": "effective masses", "method": {"name": "r²SCAN+rVV10 without spin–orbit coupling or phonons, as the bare bands' conductivity masses, averaged over each edge's carriers at 300 K", "program": "The DFT code and BoltzTraP2 26.3.1"}, "notes": ["A carrier's mass is the harmonic mean over directions.", "The distance to the next band is the least at one k-point, among the states within 0.1 eV of the edge.", "A density-of-states mass gives the effective density of states at 300 K, and can lie under the conductivity mass where a band isn't parabolic.", "Values are capped at 50 mₑ. A heavier mass is only rough, and the interpolation's noise can make it far too light.", "Coordinates of k are in the reciprocal axes of the conventional cell."], "caution": "Some of these results are doubtful; see the notes after them.", "values": {"electron_mass_mₑ": 7.5, "electron_masses_by_direction_mₑ": {"at 3° from a": 3.2, "at 6° from [011]": 12, "at 10° from [01−1]": "over 50"}, "electron_density_of_states_mass_mₑ": 7.1, "effective_density_of_conduction_states_at_300_K_per_cm3": 4.7e+20, "conduction_bottom_at": "zone-boundary point k = (0.5, −0.5, 0)", "distance_to_the_next_conduction_band_eV": 0.92, "hole_mass_mₑ": 22, "hole_masses_by_direction_mₑ": {"at 2° from a": 9.5, "at 2° from [01−1]": 49, "at 12° from [111]": "over 50"}, "hole_density_of_states_mass_mₑ": 15, "effective_density_of_valence_states_at_300_K_per_cm3": 1.4e+21, "valence_top_at": "near k = (0.18, −0.47, 0.33)", "distance_to_the_next_valence_band_eV": 0.77}, "structure": {"cell": {"a": 3.741, "b": 9.692, "c": 11.175, "alpha": 111.87, "beta": 92.17, "gamma": 97.51}, "sites": [["C", "2i", 0.0098, 0.0361, 0.0645], ["C", "2i", 0.1718, 0.1919, 0.1303], ["C", "2i", 0.2673, 0.399, 0.3314], ["C", "2i", 0.2652, 0.8605, 0.4875], ["C", "2i", 0.3227, 0.8953, 0.3777], ["C", "2i", 0.377, 0.278, 0.0736], ["C", "2i", 0.4567, 0.9746, 0.6182], ["C", "2i", 0.4747, 0.5747, 0.8516], ["C", "2i", 0.4745, 0.4877, 0.2797], ["H", "2i", 0.0473, 0.8063, 0.7022], ["H", "2i", 0.0983, 0.0191, 0.8734], ["H", "2i", 0.207, 0.4358, 0.4313], ["H", "2i", 0.3125, 0.5074, 0.8944], ["H", "2i", 0.4245, 0.2278, 0.9724], ["H", "2i", 0.4022, 0.3987, 0.6595], ["O", "2i", 0.0746, 0.7466, 0.4898], ["O", "2i", 0.4011, 0.9417, 0.7146], ["N", "2i", 0.1235, 0.2572, 0.2573], ["Cl", "2i", 0.1137, 0.7695, 0.2273]], "relaxed_in": "r²SCAN+rVV10", "starting_structure": "a measured one from the Crystallography Open Database"}, "ground_state": {"method": "r²SCAN+rVV10", "program": "dft", "energy_above_hull_meV_per_atom": 308, "magnetic_order": "none"}, "notes_on_the_results": {"notes": ["Electrons, whose edge lies at the zone-boundary point k = (0.5, −0.5, 0): 3.21 mₑ at 3° from a, 12.3 at 6° from [011] and 120 at 10° from [01−1], with a harmonic mean of 7.48. Their density-of-states mass, with all bands and valleys, is 7.08 mₑ. At the edge's own wavevector, the next band lies 1.13 eV higher. Among the states within 0.1 eV of the edge, that vertical distance falls to about 0.92 eV.", "Holes, whose edge lies at a point near k = (0.18, −0.47, 0.33): 9.54 mₑ at 2° from a, 48.9 at 2° from [01−1] and 98 at 12° from [111], with a harmonic mean of 22.1. Their density-of-states mass, with all bands and valleys, is 14.6 mₑ. At the edge's own wavevector, the next band lies 0.88 eV lower. Among the states within 0.1 eV of the edge, that vertical distance falls to about 0.77 eV.", "The gap of these bands, 0.99 eV, is well under HSE06's with spin–orbit coupling, 1.71, so their edges may be other states than the real ones, or have other shapes.", "The remaining notes are on the crystal's structure and ground state.", "Its volume ends 6% smaller than in the measured structure from which it began. The calculation leaves out thermal and zero-point expansion.", "In our tests on crystals of molecules, so narrow a gap in r²SCAN+rVV10 was typically 25 to 40% narrower than HSE06's, which may itself be too narrow."], "on_the_method": {"known_error": "We have no test on crystals of molecules or on bands as narrow as its electrons' and holes', whose masses depend strongly on the functional, and whose real carriers often hop as small polarons."}}, "run_times": {"this_property": ["r²SCAN+rVV10 single point with band energies, 5 runs (38 atoms, 84 k-points): from 18 s (bands at 2 k-points) to 70 s (bands at 320 k-points) on 16 vCPUs (Intel Xeon), summing to 2.8 min.", "BoltzTraP2, band interpolation and Boltzmann transport (38 atoms, 2 bands, 216 irreducible k-points): 3 s on 4 vCPUs (AMD EPYC).", "Together these used 45 vCPU-minutes."]}}